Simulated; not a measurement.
{"formula": "Sr2BiPuO6", "space_group": "C2/m", "property": "relaxed structure and formation energy", "method": {"name": "r²SCAN+U (U = 1 eV on Pu)", "program": "dft", "known_error": "On 18 oxides and halides of Np and Pu in our tests, each left out of the fit of its elements' energies, it missed measured formation enthalpies by 0.04 eV per atom on average, but, partly against estimated enthalpies, it put some halides 0.05 to 0.27 too low."}, "notes": ["A learned potential took the relaxation's first steps, and DFT finished it. No distortion of lower symmetry was looked for, except any that an order of spins or orbitals brings, so the crystal may be unstable against one.", "The values with spin–orbit coupling rest on a further run, with no atom moved and the spins started along c. All the others leave it out. Without spin–orbit coupling, the formation energy of a compound of Pb or Bi is probably too low.", "The hull is built from a list of measured and predicted phases of these elements, in the same method. Most of those were relaxed by a learned potential and then loosely by DFT, which in a few left the potential's cell as it was.", "The energies of the metals with a U, and of O₂, F₂ and Cl₂, each have a shift that is fitted to measured formation enthalpies.", "The density takes Pu's mass number as 244.", "A label such as O1 counts that element's sites, in the structure's order.", "The formation energy is relative to fcc Sr (ferromagnetic in r²SCAN, unlike the real metal; the moments lower that metal by about 8 meV per Sr atom), rhombohedral Bi, Pu's fitted energy and O₂'s fitted energy.", "Our list of phases has no other structure of this formula, so none was compared.", "The moments on plutonium are the spins alone, without the orbital moment, which opposes the spin and is usually as large or larger. The real moments on plutonium, and their order, may be quite different, or they may vanish.", "Plutonium has no stable isotope, so this crystal is radioactive.", "Its gap is called direct or indirect in the zone of the magnetic cell, which is twice as large as the crystal's primitive cell and folds its bands.", "The formation energy isn't corrected for spin–orbit coupling.", "In our tests on NpO₂ and PuO₂, the gap in r²SCAN+U was 0.9 to 1.4 eV too narrow (against the measured gaps in McCleskey et al., J. Appl. Phys. 113, 013515, 2013).", "With spin–orbit coupling a gap in r²SCAN+U is usually too narrow, so it needn't be nearer the real one than the gap without.", "r²SCAN+U can choose the wrong magnetic order, or give one to a crystal that really has none."], "caution": "Some of these results are doubtful; see the notes after them.", "structure": {"cell": {"a": 10.479, "b": 6.093, "c": 6.098, "beta": 125.03}, "sites": [["Sr", "4i", 0.2489, 0, 0.7254], ["Bi", "2a", 0, 0, 0], ["Pu", "2d", 0, 0.5, 0.5], ["O", "4i", 0.2641, 0, 0.1487], ["O", "8j", 0.0672, 0.2578, 0.3294]], "relaxed_in": "r²SCAN+U (U = 1 eV on Pu)", "before_relaxation": {"source": "a calculated one, made by putting other elements into a structure from the Materials Project or the Crystallography Open Database and relaxing it with the learned potential PET-OMat", "space_group": "C2/m", "cell": {"a": 10.547, "b": 6.159, "c": 6.127, "beta": 125.02}, "sites": [["Sr", "4i", 0.2487, 0, 0.7235], ["Bi", "2a", 0, 0, 0], ["Pu", "2d", 0, 0.5, 0.5], ["O", "4i", 0.2667, 0, 0.1512], ["O", "8j", 0.0671, 0.2587, 0.3305]]}}, "values": {"formation_energy_eV_per_atom": -2.724, "energy_above_hull_meV_per_atom": 59, "band_gap_eV": 1.59, "gap_is_direct": true, "least_direct_gap_eV": 1.59, "density_g_per_cm3": 7.55, "volume_Å3_per_atom": 15.94, "magnetic_order": "antiferromagnetic", "kind_of_order_is_decided_in_this_method": true, "net_moment_μB_per_formula_unit": 0.0, "band_gap_with_spin_orbit_eV": 1.48, "dimensions_of_bonding": 3, "is_polar": false, "nearest_neighbours_Å": {"Pu–O": 2.14, "Bi–O": 2.32, "Sr–O": 2.49}, "neighbours": {"Sr": "7 O (5 at 2.49 to 2.60 and 2 at 3.16 Å) [4 more O at 3.50 to 3.57 Å]", "Bi": "6 O (4 at 2.32 and 2 at 2.37 Å) [BiO₆ octahedron, angles 85 to 95°]", "Pu": "6 O (4 at 2.14 and 2 at 2.15 Å) [PuO₆ octahedron]", "O1": "1 Pu at 2.15 Å, 1 Bi at 2.37 Å and 3 Sr (1 at 2.49 and 2 at 3.16 Å)", "O2": "1 Pu at 2.14 Å, 1 Bi at 2.32 Å and 2 Sr at 2.58 and 2.60 Å"}, "shortest_distances_of_other_pairs_Å": {"Sr–Pu": 3.6, "Sr–Bi": 3.62}, "lowest_mixture_of_other_formulas": [{"formula": "Sr2Pu2O7", "space_group": "P-1", "share_of_atoms": 0.55, "formation_energy_eV_per_atom": -3.25, "structure_is_by_analogy": true}, {"formula": "Sr2Bi2O5", "space_group": "Pnma", "share_of_atoms": 0.45, "formation_energy_eV_per_atom": -2.212, "structure_is_from": "the Materials Project"}], "energy_above_that_mixture_meV_per_atom": 59}, "notes_on_the_results": {"notes": ["Through its 7 O, Sr shares edges with 4 Sr, 3 Bi and 3 Pu, and corners with 2 Sr, 1 Bi and 1 Pu. Through its 6 O, Bi shares edges with 6 Sr, and corners with 2 Sr and 6 Pu. Through its 6 O, Pu shares edges with 6 Sr, and corners with 2 Sr and 6 Bi.", "Occupations of the f shells' natural orbitals, out of 1 for each spin, with U = 1 eV on Pu: Pu, majority 0.99 × 3, 0.34, 0.33, 0.32, 0.00 and minority 0.21, 0.20, 0.19, 0.07 × 3, 0.00. These 5f orbitals are found without spin–orbit coupling, which would mix them, so the real states are combinations of them.", "The electrons with a U may settle in several states, and this is the lowest that a search found in this cell."]}, "run_times": {"relaxation_and_ground_state": ["The learned potential PET-OMat, first guess at the structure, which DFT may not use (10 atoms): 8 s on 4 vCPUs (Intel Xeon).", "r²SCAN+U single point, 10 runs: from 16 s (10 atoms, 4×4×4 k-mesh, light settings) to 76 s (10 atoms, 4×4×4 k-mesh, spin-polarised) on 4 vCPUs (Intel Xeon), summing to 6.8 min.", "r²SCAN+U single point, 5 runs (spin-polarised): from 12 s (20 atoms, 32 k-points, light settings) to 77 s (20 atoms, 108 k-points) on 16 vCPUs (Intel Xeon), summing to 3.1 min.", "r²SCAN+U search for the lowest filling of the orbitals, 2 runs (spin-polarised, light settings): 51 s (20 atoms, 15 k-points) and 2.3 min (10 atoms, 16 k-points) on 4 vCPUs (Intel Xeon).", "r²SCAN+U relaxation (10 atoms, 4×4×4 k-mesh, spin-polarised, 7 steps): 77 s on 16 vCPUs (Intel Xeon).", "r²SCAN+U single point with band energies, 3 runs (20 atoms, spin-polarised): from 38 s (24 k-points, bands at 9 k-points) to 81 s (108 k-points, bands at 5 k-points) on 16 vCPUs (Intel Xeon), summing to 3.3 min.", "r²SCAN+U+SOC single point with band energies, 2 runs (20 atoms, 24 k-points): 2.4 min (bands at 9 k-points) and 19 min (with a search for the band edges over many further k-points) on 16 vCPUs (Intel Xeon).", "Together these used 8.5 vCPU-hours."]}}